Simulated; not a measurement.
{"formula": "Sc3Mo4", "space_group": "I4/mmm", "property": "plasma frequency and Fermi velocity", "method": {"name": "r²SCAN", "program": "The DFT code and BoltzTraP2 26.3.1", "known_error": "In our tests on 28 metals, its plasma frequencies missed the measured ones by 13% in the median and were mostly too high, most of all in the magnets Fe and FeSn, at 1.7 and 2.6 times the measured."}, "notes": ["BoltzTraP2 interpolated the bands from 1003 irreducible k-points. The sums over the Fermi surface are at 300 K, without spin–orbit coupling. The plasma frequency is Drude's, unscreened. All electrons are taken to have one mean free path λ, which isn't calculated. Correlations that make electrons heavier are left out."], "values": {"plasma_frequency_eV": 3.98, "rms_fermi_velocity_1e5_m_per_s": 3.76, "resistivity_times_mean_free_path_1e-16_ohm_m2": 12.5, "lowest_plasma_frequency_eV": 2.1, "highest_plasma_frequency_eV": 4.65, "resistivity_times_mean_free_path_along_best_axis_1e-16_ohm_m2": 9.33, "resistivity_times_mean_free_path_along_worst_axis_1e-16_ohm_m2": 37.8}, "structure": {"cell": {"a": 3.208, "c": 25.416}, "sites": [["Sc", "2a", 0, 0, 0], ["Sc", "4e", 0, 0, 0.302], ["Mo", "4e", 0, 0, 0.1278], ["Mo", "4e", 0, 0, 0.4254]], "relaxed_in": "r²SCAN", "starting_structure": "a calculated one from the Alexandria database"}, "ground_state": {"method": "r²SCAN", "program": "dft", "energy_above_hull_meV_per_atom": 35, "magnetic_order": "none"}, "notes_on_the_results": {"notes": ["The plasma frequency is 4.65 eV in the ab plane and 2.10 along c, with a root mean square of 3.98. On their own k-mesh, these sums have 0.80 states per eV and atom at the Fermi level.", "The resistivity times λ is 9.33 × 10⁻¹⁶ Ω m² in the ab plane and 37.8 along c, with a harmonic mean of 12.5."]}, "run_times": {"this_property": ["r²SCAN single point with band energies, 2 runs (7 atoms, 324 k-points): 17 s (bands at 72 k-points) and 17 s (bands at 157 k-points) on 4 vCPUs (AMD EPYC).", "r²SCAN single point with band energies, 5 runs (7 atoms, 324 k-points): from 9 s (bands at 320 k-points) to 14 s (bands at 1,003 k-points) on 16 vCPUs (AMD EPYC), summing to 57 s.", "BoltzTraP2, band interpolation and Boltzmann transport, 4 runs (7 atoms, 9 bands): from 4 s (157 irreducible k-points) to 11 s (1,003 irreducible k-points) on 4 vCPUs (AMD EPYC), summing to 25 s.", "Together these used 19 vCPU-minutes."]}}